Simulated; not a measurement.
{"formula": "Sr2PtCuN", "space_group": "P4/mmm", "property": "Bader charges", "method": {"name": "r²SCAN, with Bader's analysis of the density", "program": "our DFT code", "known_error": "In our tests on over 100 crystals, our DFT code's and VASP's mean charges of an element differed by 0.01 e in the median, and by about 0.3 e at most, in perchlorates, where our DFT code's match a calculation with all the electrons."}, "notes": ["A Bader charge is not an oxidation state: in a salt it's usually smaller, and in an alloy it also counts how the atoms share the space.", "Our own script averages the atoms' charges, and gives any maximum of the density on a bond between two like atoms of a non-metal or metalloid to those atoms.", "Electrons between the atoms, as in an electride, count as an atom's unless the density has a maximum there.", "The values leave out spin–orbit coupling."], "values": {"mean_charges_e": {"Sr": 1.4, "Pt": -1.46, "Cu": 0.25, "N": -1.6}, "mean_basin_volumes_Å3": {"Sr": 17.9, "Pt": 34.8, "Cu": 17.1, "N": 14.7}}, "structure": {"cell": {"a": 5.271, "c": 3.685}, "sites": [["Sr", "2e", 0, 0.5, 0.5], ["Pt", "1a", 0, 0, 0], ["Cu", "1c", 0.5, 0.5, 0], ["N", "1d", 0.5, 0.5, 0.5]], "relaxed_in": "r²SCAN", "starting_structure": "a calculated one from the Alexandria database"}, "ground_state": {"method": "r²SCAN", "program": "our DFT code", "energy_above_hull_meV_per_atom": 84, "magnetic_order": "none"}, "run_times": {"this_property": ["Our DFT code, r²SCAN single point with Bader charges (5 atoms, 882 k-points): 25 s on 4 vCPUs (Intel Xeon)."]}}